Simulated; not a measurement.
{"material": "amorphous Sb₄₁Ge₂₇Se₃₂", "family": "infrared chalcogenide glasses", "design": {"base": "Sb", "second": "Ge", "second_percent": 27, "third": "Se", "third_percent": 32, "fourth": null, "fourth_percent": 0}, "nominal_atomic_percent": {"Ge": 27.0, "Sb": 41.0, "Se": 32.0}, "method": "One cell of this glass, which learned potentials quenched from the melt and DFT then relaxed. One cell's values scatter about the glass's. The melts were cooled under a load, which was chosen to bring six trial glasses near their measured densities. So fast a quench leaves more disorder than a real glass has, and the composition may really crystallise or unmix. VASP then calculated the cells in r²SCAN+rVV10 at one k-point, without spin. A cell counts as relaxed if no force is over 0.15 eV/Å. A learned potential proposes how the ions follow a strain or a field, and directions in which it slides are pinned. That can leave one cell's modulus a fifth too high. The moduli are Voigt's averages, an upper bound. Neighbours are counted within 0.4 Å of the sum of their covalent radii but not across four-membered rings, and their means are over the atoms. The mean bond length averages each kind of bond's median. The formation energy is from the elements' crystals and molecules, whose runs had their own cutoff and k-meshes, with no correction. The electrons' responses are plain r²SCAN's. The spectrum is of independent electrons on a finer mesh, with the empty bands raised by HSE06's shift. Tauc's line is fitted where α is 100,000 to 400,000 per cm. The index is at 1550 nm, from that spectrum alone. The index leaves out the defects' absorption, below the Tauc gap or under 0.25 eV in r²SCAN. A nearly gapless cell's index can be a fifth from the others'.", "check_against_measurements": {"summary": "Against measurements on chalcogenide films and glasses, this method's mean error, and its root-mean-square error in a change, were: density 3% low and 4% (32 cases, and 1 with no value); Young's modulus 14% low and 20% (32 cases); index 7% high and 11% (18 cases); dielectric constant κ 4% high and 24% (8 cases, and 2 with no value); Tauc gap 22% low and 29% (27 cases). Over amorphous materials of all sorts, they were 1% high and 2% for 50 bond lengths, and 1% high and 13% for 53 coordination numbers. Between like materials the Tauc gap did no better than predicting no change. There were too few cases to judge dielectric constant κ. No formation energy or thermal conductivity was compared.", "properties": {"density": {"bar": "met", "least_change_taken_as_resolved": "10%"}, "Young's modulus": {"bar": "missed, with an error in a change of 20%, against a bar of 13% and 44% for predicting no change", "least_change_taken_as_resolved": "22%"}, "refractive index": {"bar": "missed, with an error in a change of 11%, against a bar of 3.5% and 22% for predicting no change", "least_change_taken_as_resolved": "13%"}, "mean bond length": {"bar": "missed, with an error in a change of 2.7% among films, against a bar of 2% and 22% for predicting no change", "least_change_taken_as_resolved": "4%"}, "mean coordination number": {"bar": "missed, with an error in a change of 13% (15% among films), against a bar of 10% and 69% for predicting no change", "least_change_taken_as_resolved": "17%"}}, "failed": {"Tauc gap, between like materials": "an error in a change of 29%, against a bar of 9% and 24% for predicting no change"}}, "atoms_in_the_cell": {"Ge": 26, "Sb": 40, "Se": 31}, "density_g_per_cm3": 5.26, "youngs_modulus_gpa": 26.531, "mean_coordination": 3.052, "mean_bond_length_angstrom": 2.642, "formation_energy_ev_per_atom": -0.026, "bulk_modulus_gpa": 21.175, "shear_modulus_gpa": 10.274, "failures": [], "structure_from_the_learned_potential": {"cubic_cell_side_angstrom": 14.185, "positions_angstrom": {"Ge": [[4.301, 2.216, 5.347], [4.841, 5.52, 9.179], [7.503, 3.585, 7.038], [0.37, 1.31, 6.33], [0.792, 11.889, 4.023], [5.644, 12.691, 6.023], [2.631, 2.937, 1.293], [11.629, 3.063, 8.173], [9.831, 5.48, 2.644], [6.399, 3.554, 9.225], [2.276, 10.156, 3.104], [7.177, 1.721, 0.136], [6.46, 9.588, 5.524], [12.427, 7.756, 9.642], [4.825, 3.12, 12.437], [13.199, 13.685, 12.779], [8.235, 10.284, 13.112], [5.619, 0.777, 6.856], [2.305, 2.797, 6.596], [2.883, 2.564, 8.943], [11.919, 10.174, 11.922], [9.319, 3.084, 2.517], [1.131, 11.279, 6.392], [13.1, 13.268, 1.094], [3.859, 9.593, 8.667], [13.138, 4.355, 2.223]], "Sb": [[2.093, 8.797, 6.775], [5.074, 7.898, 10.46], [4.29, 6.676, 2.303], [4.077, 8.743, 4.568], [9.368, 0.178, 14.15], [8.567, 3.47, 10.738], [7.778, 7.026, 3.2], [0.635, 5.876, 8.667], [9.459, 9.347, 2.846], [0.655, 8.565, 10.543], [1.673, 5.272, 6.043], [12.764, 1.578, 2.249], [14.122, 13.881, 8.485], [7.489, 11.744, 4.321], [9.42, 11.58, 6.446], [8.01, 7.507, 6.01], [9.828, 4.908, 7.253], [1.533, 7.111, 1.459], [4.366, 6.169, 6.634], [3.677, 0.857, 3.104], [11.83, 12.853, 5.454], [10.502, 1.201, 4.044], [6.069, 10.777, 7.827], [13.251, 3.836, 10.227], [9.051, 6.148, 9.753], [1.584, 0.255, 12.873], [5.885, 4.361, 5.045], [2.6, 12.951, 7.906], [3.698, 9.894, 13.267], [10.417, 9.018, 5.536], [6.256, 12.671, 11.706], [5.103, 1.229, 9.494], [10.38, 13.61, 10.344], [11.851, 8.173, 1.741], [5.519, 9.092, 1.206], [12.541, 11.366, 3.055], [12.046, 6.203, 3.887], [10.467, 6.22, 0.156], [0.887, 0.427, 3.853], [2.861, 7.352, 12.204]], "Se": [[11.725, 1.137, 11.773], [9.48, 13.577, 2.441], [11.401, 5.924, 10.874], [3.826, 12.575, 4.545], [13.061, 11.273, 7.251], [6.964, 2.642, 2.318], [10.507, 10.804, 13.731], [0.742, 8.303, 3.664], [7.443, 8.156, 13.846], [7.277, 3.865, 13.027], [12.816, 5.043, 14.14], [4.011, 4.578, 0.137], [1.304, 4.477, 2.766], [10.46, 2.519, 0.442], [1.694, 9.809, 0.749], [12.707, 7.034, 7.437], [13.453, 8.629, 12.815], [2.862, 4.62, 10.203], [10.82, 0.741, 8.157], [0.942, 1.689, 10.034], [13.297, 11.957, 11.13], [7.018, 12.053, 14.17], [1.334, 13.178, 0.985], [5.059, 0.878, 13.668], [12.78, 2.935, 6.036], [0.932, 2.593, 13.736], [7.726, 10.638, 10.832], [10.772, 9.47, 9.965], [7.9, 1.315, 6.476], [2.861, 11.37, 9.972], [7.945, 0.347, 10.949]]}}, "structure_relaxed_by_dft": {"cubic_cell_side_angstrom": 14.271, "positions_angstrom": {"Ge": [[4.251, 2.246, 5.353], [4.789, 5.615, 9.258], [7.487, 3.703, 7.03], [0.382, 1.337, 6.441], [0.77, 11.732, 4.233], [5.681, 12.805, 6.012], [2.651, 2.931, 1.281], [11.624, 3.03, 8.178], [9.924, 5.491, 2.535], [6.416, 3.673, 9.25], [2.268, 10.053, 3.163], [7.235, 1.699, 0.073], [6.476, 9.606, 5.423], [12.669, 7.962, 9.651], [4.847, 3.085, 12.495], [13.207, 13.692, 13.032], [8.299, 10.397, 13.126], [5.635, 0.831, 6.843], [2.292, 2.834, 6.694], [2.891, 2.608, 9.051], [12.002, 10.157, 12.076], [9.408, 3.087, 2.455], [1.007, 11.159, 6.652], [13.175, 13.202, 1.347], [3.936, 9.71, 8.822], [13.215, 4.385, 2.182]], "Sb": [[1.767, 8.757, 7.586], [5.124, 7.976, 10.571], [4.501, 6.91, 2.283], [4.074, 8.655, 4.619], [9.524, 0.246, 14.186], [8.634, 3.526, 10.762], [7.89, 7.023, 3.197], [0.524, 5.873, 8.765], [9.484, 9.385, 2.757], [0.684, 9.243, 10.483], [1.496, 5.262, 6.132], [13.04, 1.564, 2.267], [14.245, 13.995, 8.609], [7.578, 11.861, 4.337], [9.444, 11.664, 6.51], [8.135, 7.583, 6.008], [9.883, 4.989, 7.254], [1.673, 7.018, 1.403], [4.173, 6.253, 6.675], [3.579, 0.782, 3.147], [11.859, 12.834, 5.432], [10.667, 1.228, 3.958], [6.082, 10.85, 7.763], [13.264, 3.796, 10.212], [9.221, 6.205, 9.808], [1.541, 0.174, 13.072], [5.761, 4.449, 5.067], [2.599, 12.956, 7.91], [3.567, 10.126, 13.401], [10.489, 9.164, 5.496], [6.387, 12.82, 11.658], [5.173, 1.31, 9.47], [10.563, 13.695, 10.416], [11.955, 8.232, 1.776], [5.545, 9.308, 1.112], [12.668, 11.1, 3.25], [12.111, 6.204, 3.841], [10.599, 6.321, 0.073], [0.808, 0.29, 4.009], [2.697, 7.691, 12.059]], "Se": [[11.907, 1.14, 11.836], [9.613, 13.68, 2.404], [11.608, 6.028, 10.861], [3.797, 12.641, 4.594], [13.002, 11.466, 7.442], [7.032, 2.628, 2.249], [10.547, 10.847, 13.832], [0.891, 8.05, 3.678], [7.452, 8.284, 13.866], [7.328, 3.893, 13.056], [12.933, 5.146, 14.163], [4.09, 4.505, 0.089], [1.368, 4.52, 2.751], [10.548, 2.58, 0.366], [1.59, 9.77, 0.796], [12.748, 7.107, 7.444], [13.45, 8.535, 12.875], [2.856, 4.649, 10.337], [10.948, 0.687, 8.171], [0.997, 1.679, 10.199], [13.402, 11.987, 11.356], [7.069, 12.183, 14.141], [1.362, 13.059, 1.007], [5.119, 0.806, 13.723], [12.834, 2.906, 6.059], [0.914, 2.554, 13.867], [7.859, 10.746, 10.833], [10.878, 9.55, 10.044], [7.917, 1.419, 6.481], [3.037, 11.607, 10.13], [8.139, 0.395, 10.945]]}}, "run_times": ["melt and quench on a learned NEP in LAMMPS, and an anneal on PET-MAD-S 1.6, 6 runs (97 to 103 atoms): 862 to 1,410 s each on 4 vCPUs (AMD EPYC).", "r²SCAN+rVV10 relaxation in VASP, 6 runs (97 to 103 atoms): 428 to 874 s each on 16 vCPUs (AMD EPYC, Intel Xeon).", "a step, with no result, 4 runs: 104 to 9,588 s each on 16 vCPUs (AMD EPYC).", "r²SCAN+rVV10 elastic constants in VASP, 6 runs (97 to 103 atoms): 618 to 1,106 s each on 16 vCPUs (AMD EPYC, Intel Xeon).", "HSE06 levels in VASP, 4 runs (97 to 103 atoms): 131 to 257 s each on 16 vCPUs (AMD EPYC, Intel Xeon).", "r²SCAN optical spectrum in VASP, 4 runs (97 to 103 atoms): 320 to 519 s each on 16 vCPUs (AMD EPYC, Intel Xeon)."]}